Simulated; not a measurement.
{"formula": "NaZr2(PO4)3", "space_group": "R-3c", "property": "spin–orbit splittings at the band edges", "method": {"name": "r²SCAN with spin–orbit coupling", "program": "dft", "known_error": "In our tests on 11 semiconductors with no atom heavier than tellurium, r²SCAN's split-off energies were typically 5% under the measured ones (in Carrier and Wei, arXiv:cond-mat/0403409), while its gaps are usually too narrow, and its spin splittings have had only one test against measurement (Sakano et al., arXiv:1205.3005)."}, "notes": ["The bands, and so the gap, were made self-consistent with spin–orbit coupling, with no atom moved.", "The crystal has an inversion, which with time reversal keeps every level twofold, so no band's spins are split.", "The remaining notes are on the crystal's structure and ground state.", "The gap in r²SCAN is typically 20 to 30% too narrow, by our tests."], "values": {"r²SCAN_gap_without_the_coupling_eV": 4.98, "r²SCAN_gap_with_the_coupling_eV": 4.98, "valence_top_at": "Γ", "conduction_bottom_at": "Γ", "valence_spin_splitting_meV": 0, "valence_spin_splitting_coefficient_α_eV_Å": 0, "conduction_spin_splitting_meV": 0, "conduction_spin_splitting_coefficient_α_eV_Å": 0}, "structure": {"cell": {"a": 8.857, "c": 22.667}, "sites": [["Na", "6b", 0, 0, 0], ["Zr", "12c", 0, 0, 0.1447], ["P", "18e", 0.2917, 0, 0.25], ["O", "36f", 0.0117, 0.1985, 0.1947], ["O", "36f", 0.0231, 0.1934, 0.9145]], "relaxed_in": "r²SCAN", "starting_structure": "a measured one from the Crystallography Open Database"}, "ground_state": {"method": "r²SCAN", "program": "dft", "energy_above_hull_meV_per_atom": 0, "magnetic_order": "none"}, "notes_on_the_results": {"notes": ["Without the coupling, neither edge is a threefold level that lies clear of the other bands, so no split-off energy is given."]}, "run_times": {"this_property": ["r²SCAN+SOC single point with band energies (36 atoms, 25 k-points, with a search for the band edges over many further k-points): 25 s on 16 vCPUs (AMD EPYC)."]}}